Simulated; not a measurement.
{"formula": "InGa7As8", "space_group": "F-43m", "property": "point defect", "of": {"defect": "interstitial As"}, "method": {"name": "HSE06 supercell at one k-point, with the atoms held where r²SCAN left them after a search in PBEsol, and corrected for its size", "program": "VASP 6.6.1, with our DFT code for the band gap and the permittivities, and pydefect 0.10.1 for the correction", "known_error": "This sort of defect wasn't checked systematically, but donors' levels deeper than 0.1 eV were 0.3 eV from measured ones on average, and anion vacancies' 0.5 eV."}, "notes": ["Each charge's spin was chosen in PBEsol, at a k-point that splits degenerate levels, so a higher one may be the true one. Only its likeliest places were calculated, so a lower one may have been missed. Only the nearest neighbours are listed, so longer bonds may be left out."], "caution": "Some of these results are doubtful; see the notes after them.", "values": {"host_band_gap_eV": 1.05, "stable_charges": [1, 0, -1], "transition_levels": [{"charges": "+1/0", "above_valence_band_eV": 0.88, "below_conduction_band_eV": 0.17}, {"charges": "0/-1", "above_valence_band_eV": 0.96, "below_conduction_band_eV": 0.09}]}, "structure": {"cell": {"a": 11.448}, "sites": [["In", "4a", 0, 0, 0], ["Ga", "4b", 0.5, 0.5, 0.5], ["Ga", "24g", 0.0001, 0.25, 0.25], ["As", "16e", 0.1298, 0.1298, 0.1298], ["As", "16e", 0.625, 0.625, 0.625]], "relaxed_in": "r²SCAN", "starting_structure": "an ordered model of a disordered alloy, made by putting other elements into a structure from the Materials Project or the Crystallography Open Database and relaxing it with the learned potential PET-OMat"}, "ground_state": {"method": "r²SCAN", "program": "our DFT code", "energy_above_hull_meV_per_atom": 14, "magnetic_order": "none"}, "notes_on_the_results": {"notes": ["Charges from +1 to −3 were calculated, in a supercell of 64 atoms whose images lie 11.4 Å apart. There, at one mean-value k-point, away from Γ, VASP relaxed 18 defect structures with PBEsol, and then, with r²SCAN, the best at each charge that the defect held. A relaxation stops, often at its first step in the second functional, once it is predicted to gain under 4 meV more in the first or 8 meV in the second, and that gain is counted. One that runs out of steps may have up to 50 meV left. The size correction (after Kumagai and Oba) uses a static permittivity of 14.1.", "VASP then ran HSE06 on three of the defect's structures and on the perfect cell, with the atoms held. Those are the states that were stable in r²SCAN or might become so, and the hybrid hasn't tested any other charge. The valence-band top is the perfect cell's highest level, moved by r²SCAN's step from its k-point to the true top, and the gap of 1.1 eV is HSE06's by our DFT code.", "As the Fermi level rises through the gap, the defect's charge goes from +1 to 0, then −1. (+1/0) lies 0.88 eV above the valence-band top and 0.17 eV below the conduction-band bottom. (0/−1) lies 0.96 eV above the valence-band top and 0.09 eV below the conduction-band bottom.", "Counting from the valence-band top, the study from r²SCAN's energies, in the same gap, has (+1/0) at 0.75 eV; (0/−1) at 0.88 eV.", "At a charge of −1, it has 3 Ga at 2.32 to 2.59 Å and 1 As at 2.54 Å, and one As atom has moved 1.4 Å away from it. At a charge of 0, with one unpaired electron and 61% of the atoms' spin on two As, it has 3 Ga at 2.36 to 2.66 Å and 1 As at 2.43 Å, and one As atom has moved 1.3 Å away from it. At a charge of +1, it has 1 Ga at 2.30 Å and 2 As at 2.41 Å, and one Ga atom has moved 1.0 Å away from it.", "The charge 0 is stable by only 0.04 eV, which is within this method's error, so it may not be stable at all. The level (0/−1) lies so near the conduction-band bottom that the charge −1 may not be stable.", "The remaining notes are on the crystal's structure and ground state.", "At its size, the gap in r²SCAN is typically 20 to 40% too narrow, by our tests, and can be under half the real one."]}, "run_times": {"this_property": ["Our DFT code, r²SCAN single point (16 atoms, 3×3×3 k-mesh): 6 s on 4 vCPUs (AMD EPYC).", "Our DFT code, HSE06 single point (16 atoms, 4×4×4 k-mesh): 68 s on 16 vCPUs (AMD EPYC).", "Our DFT code, r²SCAN single point with band energies (16 atoms, 4×4×4 k-mesh, bands at 4 k-points): 10 s on 4 vCPUs (AMD EPYC).", "Our DFT code, r²SCAN DFPT Γ-point phonons, permittivity and Born charges with their ground state (16 atoms, 5×5×5 k-mesh, 5×5×5 k-mesh for the density and further k-points of its own for the field's response): 1.9 min on 16 vCPUs (AMD EPYC).", "pydefect, finite-size charge corrections, 22 runs: 2 to 3 s each on 4 vCPUs, summing to 58 s.", "Its runs, timed or not, include those on the perfect crystal, and the semilocal search for the defect's structures."]}}